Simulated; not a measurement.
{"formula": "NaLiGa2Se4", "space_group": "I-4", "property": "spin–orbit splittings at the band edges", "method": {"name": "r²SCAN with spin–orbit coupling", "program": "dft", "known_error": "In our tests on 11 semiconductors with no atom heavier than tellurium, r²SCAN's split-off energies were typically 5% under the measured ones (in Carrier and Wei, arXiv:cond-mat/0403409), while its gaps are usually too narrow, and its spin splittings have had only one test against measurement (Sakano et al., arXiv:1205.3005)."}, "notes": ["The bands, and so the gap, were made self-consistent with spin–orbit coupling, with no atom moved.", "Coordinates of k are in the reciprocal axes of the conventional cell.", "The remaining notes are on the crystal's structure and ground state.", "The gap in r²SCAN+rVV10 is typically 20 to 30% too narrow, by our tests."], "caution": "Some of these results are doubtful; see the notes after them.", "structure": {"cell": {"a": 6.268, "c": 10.072}, "sites": [["Na", "2a", 0, 0, 0], ["Li", "2c", 0, 0.5, 0.25], ["Ga", "2b", 0, 0, 0.5], ["Ga", "2d", 0, 0.5, 0.75], ["Se", "8g", 0.2101, 0.2378, 0.6328]], "relaxed_in": "r²SCAN+rVV10", "starting_structure": "a calculated one from the Open Quantum Materials Database"}, "values": {"r²SCAN_gap_without_the_coupling_eV": 2.61, "r²SCAN_gap_with_the_coupling_eV": 2.55, "valence_top_at": "near k = (0.01, 0.01, 0)", "conduction_bottom_at": "Γ", "valence_spin_splitting_meV": 4, "valence_spin_splitting_coefficient_α_eV_Å": 0.15, "conduction_spin_splitting_meV": 0, "conduction_spin_splitting_coefficient_α_eV_Å": "under 0.05"}, "ground_state": {"method": "r²SCAN+rVV10", "program": "dft", "energy_above_hull_meV_per_atom": 25, "magnetic_order": "none"}, "notes_on_the_results": {"notes": ["Without the coupling, the valence edge at Γ has three levels within 308 meV. With it, the second pair of levels there lies 249 meV lower than the first, and the third 566 meV lower. The closest fit to one threefold level has a split-off energy of 381 meV. That doesn't count as a value, since levels so far apart may be unrelated, and fit by chance.", "Without the coupling, the conduction edge isn't a threefold level that lies clear of the other bands, so it gets no split-off energy.", "Spins at the valence edge: the band's two branches lie 4.3 meV apart. The edge lies 0.015 Å⁻¹ from Γ, where time reversal makes them meet, and 1.1 meV higher than the band there. Near Γ they part by 2αk, with a linear coefficient α of 0.15 eV Å across [0 0 1] and next to nothing along it. The spins turn the opposite way to k as k goes round the point, in Dresselhaus's pattern. Their component along any one axis makes up at most 50% of their squared length, with each direction of k weighted by its splitting squared. Rashba's pattern makes up 0% of the spins' squared length, with the same weights.", "Spins at the conduction edge: the band's two branches lie within 1 meV of each other. Near Γ they have no splitting that is linear in k, or one with a coefficient under 0.05 eV Å. The fit gives about 0.011, which is too small to be resolved here."]}, "run_times": {"this_property": ["r²SCAN single point, 2 runs (8 atoms): 5 s (4×4×4 k-mesh) and 10 s (200 k-points) on 4 vCPUs.", "r²SCAN single point with band energies, 2 runs (8 atoms, 4×4×4 k-mesh): 7 s (bands at 44 k-points) and 10 s (bands at 3 k-points) on 4 vCPUs.", "r²SCAN+SOC single point with band energies (8 atoms, 4×4×4 k-mesh, with a search for the band edges over many further k-points): 26 s on 16 vCPUs (Intel Xeon).", "Together these used 9.1 vCPU-minutes."]}}